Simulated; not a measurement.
{"formula": "NaLiRhO3", "space_group": "C2/m", "property": "magnetic ground state among collinear orders", "method": {"name": "r²SCAN", "program": "dft", "known_error": "On oxides and halides that come out as metals without a U in our tests, it told rightly whether a magnet has a net moment or is an antiferromagnet in 25 of 44, and gave moments to 32 of 38 that have no magnetic order. Its competing phases and elements may have used any of our builds. Put on one zero, their energies agreed within 0.13 meV per atom in nine of ten, but about one magnetic run in fifty ended in another state."}, "notes": ["The moments are spins alone, and a site's is that within a sphere whose radius is about 0.4 of its atom's shortest bond. That holds only a third to three quarters of a 4d or 5d ion's spin.", "A label such as O1 counts that element's sites, in the structure's order.", "Without a U, r²SCAN can turn an insulating oxide or halide with moments into a metal.", "r²SCAN can give a metal moments that are too large, or that the real one lacks, and can choose the wrong order."], "caution": "Some of these results are doubtful; see the notes after them.", "values": {"magnetic_order": "ferromagnetic", "kind_of_order_is_decided_in_this_method": true, "net_moment_μB_per_formula_unit": 1.0, "magnetisation_T": 0.19, "site_moments_μB": {"Rh": 0.51, "O1": 0.1, "O2": 0.13}, "spin_polarisation_at_fermi_level_percent": -100, "whole_band_gap_of_the_insulating_spin_eV": 2.33, "list_of_orders": [{"order": "parallel spins", "energy_meV_per_magnetic_atom": 0}, {"order": "spins opposed in none of the Rh–Rh pairs at 2.99 Å, none at 3.04 Å and all at 5.34 Å", "energy_meV_per_magnetic_atom": 6.2}, {"order": "spins opposed in half of the Rh–Rh pairs at 2.99 Å, 1/4 at 3.04 Å and half at 5.34 Å", "energy_meV_per_magnetic_atom": 37}, {"order": "spins opposed in all of the Rh–Rh pairs at 2.99 Å, none at 3.04 Å and none at 5.34 Å", "energy_meV_per_magnetic_atom": 38}]}, "structure": {"cell": {"a": 5.276, "b": 9.007, "c": 5.345, "beta": 107.84}, "sites": [["Na", "4g", 0, 0.3401, 0], ["Li", "2a", 0, 0, 0], ["Li", "2d", 0, 0.5, 0.5], ["Rh", "4h", 0, 0.1661, 0.5], ["O", "4i", 0.2008, 0, 0.7257], ["O", "8j", 0.2418, 0.3264, 0.7067]], "relaxed_in": "r²SCAN", "starting_structure": "a calculated one, made by putting other elements into a structure from the Materials Project or the Crystallography Open Database and relaxing it with the learned potential PET-OMat"}, "ground_state": {"method": "r²SCAN", "program": "dft", "energy_above_hull_meV_per_atom": 13}, "notes_on_the_results": {"notes": ["By their coarse meshes of k-points, the list's energies can be several meV off.", "The polarisation is averaged over about 0.1 eV, and is negative since it favours the minority spin.", "This is the lowest state found from 14 collinear starts. The list's distances and energies, per Rh, are from rougher runs with fewer k-points, on the structure relaxed from parallel spins. With the two compared states relaxed and with the full k-points, the best other state lies 6.1 meV per Rh higher. The list leaves out further states, from +44 up.", "It is a half-metal, with its gap in the majority spin.", "The ground state leaves out spin–orbit coupling, which is strong on Rh, and can change or remove the moments, and with them the order and any gap."]}}